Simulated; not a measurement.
{"formula": "Ni2Fe3P6TeO24", "space_group": "R3", "property": "piezoelectric response", "method": {"name": "r²SCAN+U (U = 2.4 eV on Ni and 2.5 eV on Fe), from the Berry phases and stresses of strained cells, the Born charges and the vibrations at Γ, at 0 K, with those charges from Berry phases, and with the electronic permittivity in HSE06, in its magnetic order", "program": "dft", "known_error": "In our tests of r²SCAN on three crystals like wurtzite, d₃₃ was 2 to 20% from the measured one, and a soft crystal's coefficients, or those whose electrons' and atoms' parts largely cancel, can be much further off; none of those tests was on a magnet."}, "notes": ["Perturbation theory here doesn't take r²SCAN with spin, so the electronic permittivity, on which k² and g rest in part, is HSE06's. In our tests HSE06's electronic permittivity was 5% below the measured one in MnO, and 7 to 25% below PBEsol+U's in four oxides.", "The coefficients are the independent ones of one domain, in Voigt's notation, with x along a and y in the plane of a and b. e is for a held strain, and d for a free crystal. Both change sign in the inverted crystal.", "The values leave out spin–orbit coupling.", "The remaining notes are on the crystal's structure and ground state.", "In our tests on oxides, the gap in r²SCAN with a U missed measured ones by 0.5 eV on average, and was about as often too wide as too narrow.", "r²SCAN+U can choose the wrong magnetic order, or give one to a crystal that really has none."], "caution": "The crystal's structure or ground state is in some doubt; see the notes after the results.", "structure": {"cell": {"a": 8.622, "c": 20.339}, "sites": [["Ni", "3a", 0, 0, -0.0013], ["Ni", "3a", 0, 0, 0.495], ["Fe", "3a", 0, 0, 0.1392], ["Fe", "3a", 0, 0, 0.3494], ["Fe", "3a", 0, 0, 0.6409], ["P", "9b", 0.0054, 0.7066, 0.2435], ["P", "9b", 0.0287, 0.359, 0.4117], ["Te", "3a", 0, 0, 0.8489], ["O", "9b", -0.0022, 0.2223, 0.8136], ["O", "9b", 0.002, 0.8015, 0.3051], ["O", "9b", -0.0012, 0.1692, 0.4195], ["O", "9b", 0.017, 0.8386, 0.9185], ["O", "9b", 0.1336, 0.6686, 0.8481], ["O", "9b", 0.1532, 0.4664, 0.3569], ["O", "9b", 0.1631, 0.6724, 0.2374], ["O", "9b", 0.1706, 0.4844, 0.7349]], "relaxed_in": "r²SCAN+U (U = 2.4 eV on Ni and 2.5 eV on Fe)", "starting_structure": "a calculated one from the Materials Project"}, "values": {"largest_longitudinal_e_C_per_m2": 0.27, "largest_longitudinal_d_pC_per_N": 1.6, "largest_shear_d_pC_per_N": 3.1, "size_of_hydrostatic_d_pC_per_N": 2.0, "largest_longitudinal_g_mV_m_per_N": 17.8, "largest_thickness_coupling_k2_percent": 0.6, "largest_shear_thickness_coupling_k2_percent": 0.6, "largest_clamped_film_e31f_C_per_m2": 0.27, "largest_harvesting_figure_GPa": 0.84, "e_C_per_m2": {"e11": -0.08, "e14": 0.01, "e15": 0.02, "e22": -0.16, "e31": 0.21, "e33": 0.27}, "d_pC_per_N": {"d11": -0.7, "d14": 0.3, "d15": 0.3, "d22": -1.4, "d31": 0.3, "d33": 1.4}, "elastic_constants_GPa": {"C11": 223, "C12": 108, "C13": 70.1, "C33": 158, "C44": 54.2, "C14": 1.5, "C15": 1.2}}, "ground_state": {"method": "r²SCAN+U", "program": "dft", "energy_above_hull_meV_per_atom": 48, "magnetic_order": "ferrimagnetic", "kind_of_order_is_decided_in_this_method": false}, "notes_on_the_results": {"notes": ["The longitudinal e is largest in size along c, at +0.27 C/m². Of that, −0.14 comes from the electrons with the atoms held, and +0.41 from the atoms' shifts.", "A plate's most nearly longitudinal thickness vibration has a coupling k² of up to 0.6%, with the plate's normal along c. Along it, the static permittivity with the cell held is 8.7, and the stiffness against stretching is 158 GPa. A shear thickness vibration's k² is up to 0.6%, with the normal along (x, y, z) = (0.35, 0.94, −0.05). Its motion is along (x, y, z) = (0.92, −0.33, 0.21), with an e of 0.17 C/m² in size and a stiffness at zero field of 57.3 GPa. The static permittivity along that normal is 10.0.", "In a film that its substrate holds in the plane, the transverse coefficient e₃₁,f, which is the charge on its faces for a stretch in the plane, is up to 0.27 C/m² in size, with the film's normal along (x, y, z) = (−0.15, 0.95, 0.26). With that normal, e₃₁,f is +0.27 C/m² for a stretch along (x, y, z) = (0.98, 0.17, −0.07), against +0.08 for one across that. Of the +0.27, 0.00 comes from the electrons with the atoms held, and +0.27 from the atoms' shifts, to which the vibration at 73 cm⁻¹ (74% O and 12% Te, by kinetic energy) gives +0.19. The harvesting figure e₃₁,f²/ε is up to 0.84 GPa, with the normal along (x, y, z) = (−0.14, 0.95, 0.29), where the film's relative permittivity is 9.9.", "In size, the largest longitudinal d is 1.6 pC/N, along (x, y, z) = (0.77, 0.62, 0.16). The largest voltage coefficient g of a plate with electrodes on its faces, which is d over the free crystal's permittivity, both along its normal, is 17.8 mV m/N, along c. The largest shear coefficient of any cut is 3.1 pC/N in size, with the field along (x, y, z) = (0.36, 0.93, −0.06), and the shear in a plane that contains the field. The hydrostatic coefficient, which is the polarisation that an equal pressure on all sides gives, is 2.0 pC/N in size. For a field along the polar axis, in whichever sense gives the larger result, the least of the three principal strain coefficients is 0.3 pC/N. That is no further from zero than its error of 0.8 pC/N, so its sign isn't settled.", "For comparison, the crystal was relaxed again and calculated wholly in PBEsol, with a U of 3.5 eV on Fe and 6.2 eV on Ni. Its volume there is 0.7% larger. Its gap on the k-mesh is then 0.16 eV. That gives a largest longitudinal e of 0.23 C/m² and d of 1.7 pC/N. That relaxation, and any run in PBEsol with phonons or Berry phases, count in this record's times, but not in its values.", "The remaining notes are on the crystal's structure and ground state.", "The magnetic order is undecided, since the lowest states are too close to rank with confidence."]}, "run_times": {"this_property": ["r²SCAN+U finite-difference Γ-point phonons with their ground state (36 atoms, 4×4×4 k-mesh, spin-polarised): 56 min on 16 vCPUs (Intel Xeon).", "r²SCAN+U single point with Berry-phase polarisation, 78 runs (36 atoms, spin-polarised): from 33 s (4×4×4 k-mesh) to 7.0 min (5×5×5 k-mesh) on 16 vCPUs, summing to 2.4 h.", "HSE06 single point (36 atoms, 3×3×3 k-mesh, spin-polarised): 8.3 min on 16 vCPUs (Intel Xeon).", "HSE06 DFPT permittivity and Born charges with their ground state (36 atoms, 3×3×3 k-mesh, further k-points of its own for the field's response, spin-polarised): 7.7 min on 32 vCPUs (AMD EPYC).", "PBEsol+U single point, 2 runs (36 atoms, 3×3×3 k-mesh, spin-polarised): 13 to 16 s each on 4 vCPUs (AMD EPYC).", "PBEsol+U single point, 2 runs (36 atoms, spin-polarised): 28 s (98 k-points) and 29 s (128 k-points) on 16 vCPUs (Intel Xeon).", "PBEsol+U search for the lowest filling of the orbitals (36 atoms, 9 k-points, spin-polarised, light settings): 24 s on 4 vCPUs (AMD EPYC).", "PBEsol+U relaxation (36 atoms, 50 k-points, spin-polarised, 7 steps): 38 s on 16 vCPUs (Intel Xeon).", "PBEsol+U single point with band energies, 2 runs (36 atoms, 98 k-points, spin-polarised): 28 s (bands at 35 k-points) and 42 s (bands at 72 k-points) on 16 vCPUs (AMD EPYC).", "PBEsol+U DFPT Γ-point phonons, permittivity and Born charges with their ground state (36 atoms, 98 k-points, further k-points of its own for the field's response, spin-polarised): 24 min on 16 vCPUs (Intel Xeon).", "PBEsol+U single point with Berry-phase polarisation, 5 runs (36 atoms, 6×6×6 k-mesh, spin-polarised): 84 s to 3.4 min each on 16 vCPUs, summing to 12 min.", "Together these used 70 vCPU-hours."]}}